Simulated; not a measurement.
{"formula": "KTlBr2", "space_group": "P4/mmm", "property": "refractive index and optical absorption", "method": {"name": "r²SCAN+rVV10 by independent particles, moved to HSE06's gap, without excitons, local fields, phonons or spin–orbit coupling", "program": "dft", "known_error": "In our tests on 54 crystals with direct gaps over 1.2 eV, it missed the refractive index measured below the gap by 3% on average, while Abbe numbers were about a quarter too high, and absorption near the edge was often only half the measured."}, "notes": ["If p, d or f levels of Tl form a band edge, spin–orbit coupling mixes them, which can shrink the spread between polarisations.", "The onsets share the error of HSE06's gap. In our tests on ten halides of Tl or Pb, HSE06 without spin–orbit coupling missed the measured gap by 0.3 eV on average, either way.", "In our tests on five halides of Tl or Pb, HSE06's gap with the coupling was 0.4 to 1.0 eV narrower than the measured one.", "The remaining notes are on the crystal's structure and ground state.", "Without spin–orbit coupling, the gap in r²SCAN+rVV10 of a halide of Tl or Pb is typically about 10% too narrow.", "With spin–orbit coupling a gap in r²SCAN+rVV10 is usually too narrow, so it needn't be nearer the real one than the gap without."], "caution": "Some of these results are doubtful; see the notes after them.", "structure": {"cell": {"a": 4.649, "c": 6.568}, "sites": [["K", "1a", 0, 0, 0], ["Tl", "1d", 0.5, 0.5, 0.5], ["Br", "1b", 0, 0, 0.5], ["Br", "1c", 0.5, 0.5, 0]], "relaxed_in": "r²SCAN+rVV10", "starting_structure": "a calculated one from the Open Quantum Materials Database"}, "values": {"refractive_index_at_long_wavelengths": 1.95, "electronic_permittivity": 3.8, "refractive_index_at_589_nm": 2.04, "birefringence_at_long_wavelengths": 0.005, "birefringence_at_589_nm": 0.004, "abbe_number": 14, "onset_of_direct_absorption_at_1_per_μm_eV": 3.12, "onset_above_band_gap_eV": 0.06, "onset_of_direct_absorption_at_10_per_μm_eV": 3.91, "direct_absorption_at_589_nm_per_μm": 0, "efficiency_of_an_ideal_solar_cell_0.5_μm_thick_by_direct_absorption_percent": 3.2}, "ground_state": {"method": "r²SCAN+rVV10", "program": "dft", "energy_above_hull_meV_per_atom": 14, "magnetic_order": "none"}, "notes_on_the_results": {"notes": ["Every transition is moved up by 0.39 eV, which makes the least direct gap 3.06 eV, as in HSE06. That is also its band gap.", "The transition across r²SCAN+rVV10's least direct gap, at R, is allowed: its Kane energy 2|p|²/m is 1.81 eV, as a mean over polarisations (2.7 across c and 0.00 along c).", "Some polarisation reaches 1 per μm at 3.09 eV, and at 3.64 eV all of them do, a spread of 0.55 eV. By axis, it is first reached at 3.09 eV across c and 3.64 eV along c.", "Up to 10 eV, the mean ε₂, smoothed by 0.1 eV, has peaks of 5.2 at 5.8 eV, 3.1 at 7.6 eV and 3.5 at 9.2 eV.", "Sunlight (AM1.5G) offers 1.6 mA/cm² above the band gap of 3.06 eV, of which a film 500 nm thick on a mirror, with no reflection at its front, absorbs 1.3. With only the radiative loss of a perfect absorber with that gap, a film's efficiency would be 3.2%.", "Spin–orbit coupling, which is left out, narrows the least direct gap by 0.39 eV, and may move the onsets by as much. The Abbe number would be lower, with the edge so near to blue light. A solar cell's efficiency could be far from this one."]}, "run_times": {"this_property": ["HSE06 single point (4 atoms, 64 k-points): 5 s on 16 vCPUs (AMD EPYC).", "r²SCAN+rVV10 single point with independent-particle optics (4 atoms, 108 k-points, 43 bands, k·p interpolation between the k-points): 11 s on 4 vCPUs (AMD EPYC).", "r²SCAN+rVV10 single point with independent-particle optics (4 atoms, 108 k-points, 1 k-point for the optics, 11 empty bands): 5 s on 4 vCPUs (AMD EPYC).", "Together these used 2.4 vCPU-minutes."]}}